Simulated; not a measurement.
{"material": "amorphous SiO₂/largely crystalline HfO₂ with an oxide layer of 75% Ca and 25% Na", "family": "dipole layers between amorphous silica and largely crystalline hafnia", "design": {"dopant": "Ca", "codopant": "Na", "share": 25}, "added_cations_1e14_per_cm2": {"Ca": 5.44, "Na": 1.81}, "method": "Learned potentials made this structure. NEP89 quenched the two films, and PET-MAD relaxed them, and then, with every mass set to 25 u, melted the middle of the stack at 5000 K, held it at 3200 K for 4.5 ps, cooled it to 1400 K in 9 ps and then to 100 K, and relaxed it. r²SCAN at 500 eV (PAW, Γ point, dipole correction) then relaxed it for up to 12 steps, towards 0.12 eV/Å. Atoms tagged 0 stayed where the potentials put them, and those tagged 2 moved as one body. The undoped stacks' and crystalline oxides' values were calculated beforehand in the DFT code, with the same PAW files. A threshold shift is the vacuum step of a blank, which is the same stack with a layer of HfO₂, less this stack's.", "check_against_measurements": "This method missed its check: for six elements, differences between mean shifts were 0.32 V off, where 0.25 was allowed and predicting no change gives 0.44. That supports a large change's direction, and not its size. The other quantities are unchecked. No measured shift was compared for Ca. No measured shift was compared for Na.", "limits": "There is no silicon channel, gate metal or fixed charge, and the layer was put at the interface by hand. The potentials have no explicit long-range electrostatics. PET-MAD's energies favour large dipoles more than r²SCAN's do, so it probably exaggerates differences between layers. The slab's free faces can set its gap. The melt's height is fixed by an assumed volume for each oxide, which the added thickness mostly repeats.", "note": "This is one small glass. Its step scatters from glass to glass by 0.6 to 1.2 V, depending on the layer, so only the mean of many is a prediction. A state's shares are as the DFT code divides it among the atoms, and another division would give other shares.", "zero_of_the_shifts": "The blank only adds HfO₂ to HfO₂, which should shift nothing, yet its vacuum step lies 0.26 ± 0.05 V from that of the stack with no layer, for an unknown cause. So the zero of these shifts is unsure by about that much, and those from the blank were mostly more negative than the measured ones.", "threshold_shift_of_all_cells_V": {"mean": -1.138, "standard_error": 0.086, "cells": 128, "mean_from_the_stack_with_no_layer": -0.874}, "r2SCAN": {"vacuum_step_hafnia_less_silica_eV": -1.67, "slab_gap_eV": 3.609, "highest_filled_state_shares": {"Si": 0.03, "O": 0.94, "Hf": 0.0, "Na": 0.0, "Ca": 0.02}, "lowest_empty_state_shares": {"Si": 0.0, "O": 0.4, "Hf": 0.6, "Na": 0.0, "Ca": 0.0}, "threshold_shift_V": -0.109, "largest_force_left_eV_per_angstrom": 0.111, "dopants": {"Ca": {"effective_coordination_number": 4.88, "oxygen_bond_angstrom": 2.332, "share_of_its_oxygens_on_Si": 0.59, "share_of_its_oxygens_on_Hf": 0.44}, "Na": {"effective_coordination_number": 4.88, "oxygen_bond_angstrom": 2.393, "share_of_its_oxygens_on_Si": 0.82, "share_of_its_oxygens_on_Hf": 0.18}}, "Si_O_Si_bridges": 43, "oxygens_on_one_Si": 12, "O_O_bonds": 0}, "structure_from_the_learned_potentials": {"cell_angstrom": [10.5, 10.5, 28.0], "elements": "Si O O Si O O O O O O O O O O Si O O O O Si O Si O Si O O O Si O O Si O Si Si O O O O O Si O O Si Si Si Si Si O O O O O O Si Si O O O Si Si Si Si O O O O O O Si Si O O O O O Hf O O Hf Hf O O O Hf Hf O Hf O Hf O O Hf O O O O O O O O O O Hf Hf O Hf O Hf Hf Hf O O Hf O O O O O O O O Hf O O O O O O Hf O O Hf O Hf Hf O Hf O Hf Hf Hf O O O O Na Ca O Ca O Ca O O Ca O Na Ca Ca O", "tags": "011000001100101101111111010100100110011011101011111001101100001100000110122221121212221222111222221221211121111121112211121121211222111122212122111111111111111", "positions_angstrom": [[5.218, 5.362, 7.864], [1.305, 7.413, 12.442], [6.693, 2.782, 10.056], [4.324, 3.213, 5.975], [1.137, 1.319, 5.79], [6.629, 0.207, 5.993], [0.399, 10.289, 7.945], [4.559, 6.758, 7.305], [1.772, 4.754, 12.128], [9.219, 3.083, 14.962], [2.836, 3.386, 5.333], [2.194, 7.564, 6.521], [0.882, 8.464, 9.863], [7.838, 1.337, 8.11], [0.765, 4.023, 11.023], [8.375, 5.63, 9.938], [4.456, 1.588, 6.104], [8.944, 9.17, 9.62], [5.721, 6.543, 12.076], [2.49, 2.372, 9.074], [5.369, 5.585, 9.449], [3.962, 10.234, 9.075], [4.409, 9.95, 10.569], [5.165, 2.709, 10.689], [0.028, 6.51, 5.372], [2.695, 0.753, 9.019], [10.154, 7.907, 7.526], [10.487, 8.535, 13.226], [5.563, 3.87, 5.099], [4.366, 4.037, 7.397], [7.746, 3.094, 14.342], [4.326, 9.26, 6.152], [7.028, 4.199, 5.8], [9.41, 4.875, 9.011], [9.39, 7.35, 13.145], [3.38, 8.829, 8.517], [7.637, 2.713, 6.009], [4.54, 8.855, 12.592], [5.059, 1.454, 11.654], [1.472, 2.885, 6.069], [3.37, 6.377, 10.981], [6.895, 9.812, 11.308], [4.896, 7.426, 13.265], [0.607, 7.782, 6.202], [2.377, 6.227, 12.318], [0.201, 0.11, 6.323], [8.479, 9.997, 10.971], [5.037, 4.14, 11.539], [9.117, 3.262, 9.123], [7.152, 4.581, 14.024], [0.922, 1.456, 15.069], [1.792, 2.91, 7.661], [9.182, 0.542, 6.012], [4.861, 5.687, 10.971], [8.086, 2.093, 9.48], [9.522, 5.233, 7.422], [8.709, 1.084, 10.582], [4.007, 2.82, 9.552], [10.381, 8.952, 8.758], [7.81, 1.194, 6.508], [5.103, 0.162, 6.545], [3.623, 8.076, 7.091], [0.393, 5.044, 9.786], [1.559, 2.764, 10.334], [5.194, 0.178, 8.153], [0.514, 9.245, 5.488], [6.644, 5.122, 7.096], [0.252, 3.848, 5.596], [9.777, 5.136, 5.835], [5.451, 10.29, 11.972], [3.509, 6.457, 13.506], [8.309, 4.967, 5.113], [0.184, 9.626, 19.253], [5.445, 8.458, 21.077], [5.446, 5.739, 20.892], [1.948, 6.993, 22.474], [1.947, 5.74, 20.892], [5.841, 0.201, 13.551], [9.082, 5.808, 18.7], [5.443, 1.738, 22.466], [8.56, 5.038, 16.956], [3.693, 0.445, 22.83], [3.446, 6.797, 18.203], [7.194, 9.576, 21.363], [0.195, 4.33, 21.38], [1.942, 3.213, 21.084], [1.706, 10.252, 14.988], [7.191, 2.885, 22.9], [8.942, 1.738, 22.468], [8.944, 3.216, 21.087], [8.488, 8.047, 16.055], [5.221, 5.891, 18.733], [7.159, 4.834, 19.154], [7.194, 8.14, 22.896], [1.938, 0.489, 20.879], [8.949, 5.744, 20.898], [8.941, 0.491, 20.879], [1.947, 8.46, 21.076], [0.147, 4.612, 19.275], [0.192, 2.884, 22.901], [5.443, 0.487, 20.878], [5.778, 10.202, 16.902], [3.694, 4.328, 21.372], [1.919, 0.129, 18.7], [3.766, 9.713, 19.231], [7.372, 8.84, 17.47], [3.696, 8.141, 22.895], [1.916, 5.547, 18.629], [7.191, 3.59, 17.298], [3.85, 3.226, 17.348], [1.22, 9.801, 13.06], [2.103, 4.211, 17.151], [5.446, 6.992, 22.475], [5.335, 4.714, 17.074], [0.466, 6.713, 17.767], [8.546, 2.419, 18.063], [7.191, 0.443, 22.835], [3.698, 5.696, 22.847], [8.725, 7.749, 18.538], [1.623, 9.52, 16.995], [5.965, 7.5, 17.842], [3.696, 9.576, 21.359], [7.167, 10.115, 19.18], [3.718, 4.424, 19.246], [7.196, 5.696, 22.853], [9.058, 10.17, 17.211], [8.946, 8.462, 21.085], [3.669, 10.123, 15.212], [9.273, 0.774, 18.818], [5.445, 3.212, 21.081], [0.203, 5.697, 22.856], [1.941, 1.738, 22.467], [7.759, 2.298, 12.963], [5.291, 0.541, 18.771], [5.246, 0.884, 15.234], [4.108, 2.519, 15.511], [0.196, 9.578, 21.361], [0.19, 0.443, 22.836], [8.948, 6.995, 22.481], [10.259, 8.463, 17.016], [7.194, 4.33, 21.378], [0.57, 1.57, 18.405], [3.692, 2.886, 22.896], [0.2, 8.141, 22.894], [0.292, 8.66, 14.944], [9.823, 7.048, 10.891], [9.943, 1.671, 13.133], [3.4, 1.422, 18.098], [7.853, 4.317, 11.749], [10.012, 3.543, 11.854], [2.396, 9.055, 11.25], [5.608, 7.432, 14.685], [9.458, 9.71, 12.256], [4.174, 8.29, 16.587], [5.716, 2.386, 18.199], [4.893, 4.52, 14.424], [0.134, 2.99, 16.605], [7.864, 6.616, 14.564], [6.772, 2.443, 15.558]]}, "structure_after_r2SCAN": {"cell_angstrom": [10.5, 10.5, 28.0], "elements": "Si O O Si O O O O O O O O O O Si O O O O Si O Si O Si O O O Si O O Si O Si Si O O O O O Si O O Si Si Si Si Si O O O O O O Si Si O O O Si Si Si Si O O O O O O Si Si O O O O O Hf O O Hf Hf O O O Hf Hf O Hf O Hf O O Hf O O O O O O O O O O Hf Hf O Hf O Hf Hf Hf O O Hf O O O O O O O O Hf O O O O O O Hf O O Hf O Hf Hf O Hf O Hf Hf Hf O O O O Na Ca O Ca O Ca O O Ca O Na Ca Ca O", "tags": "011000001100101101111111010100100110011011101011111001101100001100000110122221121212221222111222221221211121111121112211121121211222111122212122111111111111111", "positions_angstrom": [[5.218, 5.362, 7.864], [1.285, 7.37, 12.417], [6.653, 2.752, 10.037], [4.324, 3.213, 5.975], [1.137, 1.319, 5.79], [6.629, 0.207, 5.993], [0.399, 10.289, 7.945], [4.559, 6.758, 7.305], [1.774, 4.715, 12.117], [9.074, 3.037, 14.85], [2.836, 3.386, 5.333], [2.194, 7.564, 6.521], [0.863, 8.434, 9.86], [7.838, 1.337, 8.11], [0.745, 4.011, 11.014], [8.356, 5.656, 9.886], [4.456, 1.588, 6.104], [8.932, 9.161, 9.574], [5.711, 6.518, 12.033], [2.465, 2.363, 9.068], [5.379, 5.561, 9.447], [3.937, 10.252, 9.045], [4.36, 10.007, 10.548], [5.136, 2.688, 10.694], [0.028, 6.51, 5.372], [2.666, 0.753, 8.966], [10.154, 7.907, 7.526], [10.415, 8.491, 13.116], [5.563, 3.87, 5.099], [4.366, 4.037, 7.397], [7.627, 3.037, 14.179], [4.326, 9.26, 6.152], [7.028, 4.199, 5.8], [9.4, 4.872, 8.999], [9.359, 7.262, 13.026], [3.38, 8.829, 8.517], [7.637, 2.713, 6.009], [4.523, 8.808, 12.5], [5.019, 1.456, 11.693], [1.472, 2.885, 6.069], [3.34, 6.348, 10.942], [6.839, 9.806, 11.169], [4.896, 7.407, 13.214], [0.607, 7.782, 6.202], [2.36, 6.198, 12.291], [0.201, 0.11, 6.323], [8.431, 9.973, 10.909], [4.993, 4.124, 11.532], [9.083, 3.269, 9.15], [7.042, 4.531, 13.902], [0.825, 1.448, 14.903], [1.792, 2.91, 7.661], [9.182, 0.542, 6.012], [4.832, 5.665, 10.947], [8.063, 2.084, 9.483], [9.522, 5.233, 7.422], [8.715, 1.064, 10.562], [3.977, 2.803, 9.561], [10.381, 8.952, 8.758], [7.81, 1.194, 6.508], [5.103, 0.162, 6.545], [3.623, 8.076, 7.091], [0.38, 5.037, 9.78], [1.516, 2.739, 10.323], [5.194, 0.178, 8.153], [0.514, 9.245, 5.488], [6.644, 5.122, 7.096], [0.252, 3.848, 5.596], [9.777, 5.136, 5.835], [5.427, 10.263, 11.906], [3.508, 6.436, 13.463], [8.309, 4.967, 5.113], [0.078, 9.634, 19.013], [5.336, 8.463, 20.841], [5.337, 5.744, 20.657], [1.839, 6.998, 22.238], [1.838, 5.745, 20.657], [5.891, 0.093, 13.474], [8.98, 5.827, 18.472], [5.334, 1.743, 22.23], [8.413, 5.123, 16.712], [3.584, 0.45, 22.595], [3.342, 6.78, 17.98], [7.085, 9.581, 21.127], [0.086, 4.336, 21.144], [1.833, 3.218, 20.848], [1.62, 10.253, 14.799], [7.083, 2.89, 22.664], [8.833, 1.743, 22.233], [8.836, 3.221, 20.852], [8.415, 8.073, 15.86], [5.124, 5.874, 18.498], [7.061, 4.823, 18.925], [7.085, 8.145, 22.66], [1.829, 0.495, 20.643], [8.84, 5.749, 20.663], [8.833, 0.496, 20.644], [1.838, 8.465, 20.84], [0.039, 4.604, 19.037], [0.084, 2.89, 22.666], [5.334, 0.492, 20.643], [5.663, 10.191, 16.706], [3.586, 4.333, 21.137], [1.823, 0.154, 18.482], [3.66, 9.721, 19.006], [7.262, 8.841, 17.24], [3.588, 8.147, 22.659], [1.814, 5.536, 18.398], [7.104, 3.604, 17.049], [3.759, 3.228, 17.096], [1.134, 9.781, 12.89], [2.015, 4.221, 16.913], [5.337, 6.997, 22.239], [5.24, 4.712, 16.838], [0.358, 6.718, 17.569], [8.456, 2.465, 17.858], [7.083, 0.448, 22.6], [3.589, 5.702, 22.612], [8.626, 7.768, 18.328], [1.552, 9.527, 16.799], [5.864, 7.504, 17.67], [3.587, 9.581, 21.123], [7.061, 10.116, 18.961], [3.61, 4.417, 19.019], [7.087, 5.702, 22.617], [8.94, 10.201, 16.996], [8.837, 8.468, 20.849], [3.576, 10.11, 14.988], [9.158, 0.802, 18.589], [5.336, 3.217, 20.845], [0.094, 5.702, 22.62], [1.833, 1.743, 22.231], [7.672, 2.281, 12.786], [5.188, 0.557, 18.551], [5.153, 0.853, 15.056], [3.999, 2.499, 15.281], [0.088, 9.583, 21.125], [0.081, 0.448, 22.6], [8.839, 7.0, 22.245], [10.165, 8.494, 16.858], [7.086, 4.335, 21.142], [0.465, 1.583, 18.196], [3.584, 2.891, 22.66], [0.091, 8.146, 22.659], [0.212, 8.662, 14.801], [9.816, 7.027, 10.812], [9.848, 1.626, 13.006], [3.304, 1.43, 17.874], [7.819, 4.354, 11.66], [9.978, 3.563, 11.844], [2.418, 8.98, 11.198], [5.612, 7.45, 14.625], [9.338, 9.648, 12.227], [4.056, 8.293, 16.424], [5.621, 2.388, 17.959], [4.765, 4.379, 14.116], [0.065, 3.006, 16.41], [7.857, 6.522, 14.489], [6.652, 2.377, 15.371]]}, "run_times": ["melt and quench of 2 cells with the learned potential PET-MAD, 64 runs (159 atoms): 2,047 to 5,089 s each on 4 vCPUs (AMD EPYC, Intel Xeon).", "r²SCAN relaxation, 128 runs (159 atoms): 94 to 1,174 s each on 16 vCPUs (AMD EPYC, Intel Xeon).", "HSE06 single point, 4 runs (159 atoms): 416 to 817 s each on 16 vCPUs (AMD EPYC, Intel Xeon)."]}